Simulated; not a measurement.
{"series": "Exchange of hydroxide, oxide or water for C₄H₆O₆, to give Ta(V) with 1 × L-tartrate, at a net charge of q", "what_changes": "the net charge q, by protons", "about": "These values are gathered from the members' own records, and the series may have further members that aren't given here. A pair of members is compared in the methods that have both. The methods disagree on it if two put it in opposite orders, each by more than any stated margin, and it's otherwise too close to tell if one is within that margin. Signs are counted likewise. A percentage is null where the mean size is within the margin. Agreement between methods doesn't show that they're right.", "quantities": [{"quantity": "log₁₀ K of exchange, with 12 outer waters", "methods_and_checks": ["Single points in def2-TZVPD and SMD water, with any CCSD(T) in a local approximation (DLPNO) and near its basis limit, on B3LYP-D4's structures and vibrations of the lowest forms that a learned potential proposed, at 25 °C. Any CCSD(T) has ωB97M-V's outer waters. All methods share their arrangements, which scatter by about 6 kJ/mol a solute, so small differences between members may be chance. We found too few measured constants of this sort to check it. As a rough guide, this is the check of our binding constants. Against 553 binding constants that were measured, or follow from measured constants, ωB97M-V's values with 12 outer waters were 2.5 powers of ten off on average (50% of their mean size), with a mean error of +1.8.", "The local approximation can err more for a metal's oxo ions than for other species. On seven such reactions it was within 0.04 eV of canonical CCSD(T) for four, and off by 1.0, 2.2 and 2.3 powers of ten for the rest, the last being for HMnO₄'s pKa with no outer waters, which it puts at −2.0 against the canonical −4.3 (about 50% off)."], "members": [{"member": "q = 0", "note": "[TaO(OH)₃(H₂O)₂] + C₄H₆O₆ ⇌ [Ta(C₄H₄O₆)(OH)₃(H₂O)] + 2 H₂O.", "ωB97M-V": 6.4, "PBE0-D3(BJ)": 7.8, "r²SCAN-D4": 6.4}, {"member": "q = −1", "note": "[TaO(OH)₄(H₂O)]⁻ + C₄H₆O₆ ⇌ [Ta(C₄H₃O₆)(OH)₃]⁻ + 3 H₂O.", "ωB97M-V": 14.0, "PBE0-D3(BJ)": 16.4, "r²SCAN-D4": 14.6}]}, {"quantity": "log₁₀ K of exchange, with no outer waters", "methods_and_checks": ["Single points in def2-TZVPD and SMD water, with any CCSD(T) in a local approximation (DLPNO) and near its basis limit, on B3LYP-D4's structures and vibrations of the lowest forms that a learned potential proposed, at 25 °C. Each species' form was chosen by ωB97M-V, allowing for outer waters, and so needn't be its lowest without them, or in another method. We found too few measured constants of this sort to check it. As a rough guide, this is the check of our binding constants. Against 553 binding constants that were measured, or follow from measured constants, ωB97M-V's values with no outer waters were 9.3 powers of ten off on average (185% of their mean size), with a mean error of +9.3.", "The local approximation can err more for a metal's oxo ions than for other species. On seven such reactions it was within 0.04 eV of canonical CCSD(T) for four, and off by 1.0, 2.2 and 2.3 powers of ten for the rest, the last being for HMnO₄'s pKa with no outer waters, which it puts at −2.0 against the canonical −4.3 (about 50% off)."], "members": [{"member": "q = 0", "note": "[TaO(OH)₃(H₂O)₂] + C₄H₆O₆ ⇌ [Ta(C₄H₄O₆)(OH)₃(H₂O)] + 2 H₂O.", "ωB97M-V": 12.5, "PBE0-D3(BJ)": 12.9, "r²SCAN-D4": 12.5, "LC-ωPBE-D3(BJ)": 13.6}, {"member": "q = −1", "note": "[TaO(OH)₄(H₂O)]⁻ + C₄H₆O₆ ⇌ [Ta(C₄H₃O₆)(OH)₃]⁻ + 3 H₂O.", "ωB97M-V": 18.6, "PBE0-D3(BJ)": 19.1, "r²SCAN-D4": 18.6, "LC-ωPBE-D3(BJ)": 20.1}]}, {"quantity": "the product's shortest bond from the centre to that ligand, in Å", "methods_and_checks": ["B3LYP-D4 in C-PCM water, with no outer waters. Each species' form was chosen by ωB97M-V, allowing for outer waters, and so needn't be its lowest without them, or in another method."], "members": [{"member": "q = 0", "note": "In [Ta(C₄H₄O₆)(OH)₃(H₂O)].", "B3LYP-D4": 1.961}, {"member": "q = −1", "note": "In [Ta(C₄H₃O₆)(OH)₃]⁻.", "B3LYP-D4": 1.977}]}]}